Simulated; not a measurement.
{"formula": "Y2Co2Sn", "space_group": "Cmmm", "property": "electric field gradients and quadrupole couplings", "method": {"name": "r²SCAN", "program": "dft", "known_error": "In our tests on 74 crystals, none a known magnet or with a U, 83 quadrupole couplings lay typically 10% from the measured ones, but small ones can be far off, and in four salts with nearly degenerate d orbitals Fe's Mössbauer splittings were mostly 1.6 to 3 times too large."}, "notes": ["The gradients are for atoms at rest. Vzz is the tensor's principal value of largest size. A coupling is the size of eQVzz/h, for the isotope's tabulated quadrupole moment Q (Stone, IAEA, INDC(NDS)-0833, 2021).", "Spin–orbit coupling is left out, which can move the gradients at and beside Sn. In our tests it moved some heavy elements' by next to nothing, and Bi's in Bi₂Se₃ by over half.", "The gradients are those of the magnetic state, whose order, uneven filling of the orbitals or slight distortion can give a site a gradient or an asymmetry that the structure's symmetry forbids. Where it makes a site's atoms differ, the largest is given. An NQR line leaves out the hyperfine field of that order, which would split it.", "The remaining notes are on the crystal's structure and ground state.", "r²SCAN puts the magnetic metals Cr, Fe and Co too low in energy beside many of their compounds, so one that has been made can seem unstable, most of all where that element is among its competing phases.", "r²SCAN can give a metal moments that are too large, or that the real one lacks, and can choose the wrong order."], "caution": "Some of these results are doubtful; see the notes after them.", "values": {"sites": {"Y": {"Vzz_1e21_V_per_m2": -2.28, "asymmetry": 0.28}, "Co": {"Vzz_1e21_V_per_m2": -3.19, "asymmetry": 0.61, "Vzz_axis": "along b", "isotope": "59Co", "quadrupole_coupling_size_MHz": 32.4, "highest_NQR_line_MHz": 6.67}, "Sn": {"Vzz_1e21_V_per_m2": -12.9, "asymmetry": 0.38}}}, "structure": {"cell": {"a": 3.807, "b": 13.777, "c": 3.987}, "sites": [["Y", "4i", 0, 0.135, 0], ["Co", "4j", 0, 0.2928, 0.5], ["Sn", "2c", 0.5, 0, 0.5]], "relaxed_in": "r²SCAN", "starting_structure": "a calculated one from the Alexandria database"}, "ground_state": {"method": "r²SCAN", "program": "dft", "energy_above_hull_meV_per_atom": 87, "magnetic_order": "antiferromagnetic"}, "notes_on_the_results": {"notes": ["By Löwdin's projections, Co's d orbitals hold 7.82 electrons, and dxy + dx²−y² − (dxz + dyz)/2 − dz² is −0.04, with z along the axis of Vzz. These counts move charge from anions to cations, so they compare only between sites with like neighbours, and to about 0.03 electron. A positive imbalance makes Vzz more positive, but uneven p orbitals, which aren't counted, often outweigh it.", "At Y and Sn, a coarser mesh of k-points may change the gradient by up to a quarter, or by 0.04 × 10²¹ V/m² where it is small."]}, "run_times": {"this_property": ["r²SCAN single point with electric field gradients, 2 runs (10 atoms, spin-polarised): 43 s (864 k-points) and 80 s (2,160 k-points) on 16 vCPUs (AMD EPYC).", "r²SCAN single point (10 atoms, 540 k-points, spin-polarised): 31 s on 16 vCPUs (AMD EPYC).", "Together these used 41 vCPU-minutes."]}}